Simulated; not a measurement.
{"property": "core-level binding energies and their shifts (XPS)", "surface": "bare Ir(111)", "species": "AlHMe2 (hydridodimethylaluminium), after a reaction on the surface. It is split into CH3Al (bonded to the surface's Ir), H (bonded to the surface's Ir) and CH3 (bonded to the surface's Ir). Within the adsorbate 1 Al–H and 1 Al–C bonds opened.", "structure_from": "r²SCAN+rVV10 in our DFT code relaxed it, after a search with a learned potential. That search was for the whole adsorbate and met this product on the way, so other products may lie lower, and the barrier to it wasn't calculated. In that functional it lies at -3.95 eV from the clean slab and the free adsorbate.", "series": ["Core levels of the products of the adsorption of compounds of Al on bare Ir(111), changing the ligands", "Core levels of the products of the adsorption of AlHMe2 on the close-packed faces of bare metals, changing the metal"], "slab": "The slab was cut from the bulk crystal, with 4 atomic layers. The lowest 2 are held at the bulk's places. Here its cell has 64 Ir, Al, 7 H and 2 C in all, on 1.02 nm², which makes 0.98 of the added species per nm².", "definition": "A binding energy is the energy that takes one electron out of that atom's core shell, with the other electrons relaxed and the nuclei held, as in the main line of an X-ray photoelectron spectrum (XPS). It counts from the Fermi level. For a shift from a gas, the clean face's work function is added. A shift is this line less the other, so that a positive one is a higher binding energy. Its initial-state part is the change in the depth of the shell's Kohn–Sham level without a hole, and its final-state part is the rest, which is negative where the hole is better screened. Satellites, multiplets and vibrations are left out.", "method": "Plane-wave PAW DFT in VASP 6.6.1, in r²SCAN, RPBE and PBEsol, all on that one structure, with a cutoff of 450 eV, real-space projectors, Gaussian smearing of 0.15 eV, a shifted 3×3 mesh, and the Coulomb kernel cut off across the vacuum. The PAW files are Ir, Al_GW, H and C. Each energy is the difference of two self-consistent total energies, with and without the hole (ΔSCF). The hole is spherical and has no spin, and the rest of the core is frozen. The runs have no spin. The electron goes to the Fermi level. Our own classical correction, for a charge and its mirror image with the calculated dipole, takes out the repulsion of the hole's periodic images. Charges are Bader's, from critic2, and count the hole's own. They're only a rough guide to a shift, since a hole makes its atom's basin swell, and the border between two atoms of one element moves easily. So a species' gain of Bader electrons overstates what the hole draws from the slab, most of all where its atom is bonded to the surface. A bond here is a distance within about 0.4 Å of the sum of two covalent radii. For H that is 0.3 Å, so a line's fragment may be named without an H that bridges to the surface.", "scale": "The calculation gives only differences, so each functional is made to match one measured line of each element, which no shift depends on: Al 2p3/2 at 72.7 eV from the Fermi level in aluminium (as given by Preobrajenski et al., 2021); C 1s at 290.84 eV in CH4 gas (as given by Wang and Chong, 2025); Ir 4f7/2 at 60.8 eV from the Fermi level in iridium (as given by the X-Ray Data Booklet).", "known_errors": "Our lab check was on faces of metals, clean and with atoms or small molecules. r²SCAN missed 19 measured shifts of the substrate's own top atoms by 0.07 eV on average, or 20% of their mean size (RPBE by 0.06 eV and PBEsol by 0.06 eV), and by 0.1 at most, and had the right sign in 15 of the 15 of 0.2 eV or more. It missed 34 binding energies by 0.20 eV on average, or 0.05% (RPBE by 0.26 eV and PBEsol by 0.27 eV), and by 0.7 at most. In a change of those from one species or surface to another it missed by 0.29 eV, or 23% of the changes' mean size. That met our own marks. It had no case like this one, with such a species on this sort of substrate, so these values' errors may be larger. The scale of Al is set in a metallic crystal, and carries over to other materials less well. On such scales r²SCAN's binding energies of gases were off from measurements by -0.1 to +0.1 eV for Sn, -1.2 to -0.3 eV for Ti, -1.1 to -0.3 eV for Cr, +0.3 to +0.4 eV for Fe and +0.2 to +0.9 eV for Co (at most 0.3%), and no other element was tested. A distance between such a line and another element's has that error too, and shifts between like compounds should be surer. On the molecules by which we chose the PAW files, r²SCAN's shifts differed on average from those of all-electron PySCF, whose whole core relaxes, by 0.15 eV for Al (6%; 6 molecules; 0.09 eV in the final-state part alone) and 0.05 eV for C (1%; 10 molecules; 0.03 eV in the final-state part alone). No all-electron calculation has tested the frozen core of Ir. In tests on Al, Cu or Ru, a line moved by 0.02 eV on average and 0.07 at most with the holes twice as far apart, at the same coverage (6 holes, in PBEsol); by 0.01 eV on average and 0.02 at most with a finer k-mesh (6 holes, in PBEsol); by 0.04 eV on average and 0.14 at most with a cutoff of 600 eV and exact projectors (6 holes, in r²SCAN). At the top of a tall species the holes' distance moved one by 0.11 eV. No thicker slab of a metal was tested. No shift of a surface species from a free molecule was checked against measurements, and such a one also has the error of the face's vacuum level. The lines are for this coverage, and include the field of the species in the other cells. In three PBEsol tests outside metals, a quarter of the coverage moved a line by 0.14 to 0.37 eV, or 14 to 27% of the species' change to the vacuum level. A line also depends on its structure: bonds 0.02 Å shorter moved one molecule's Hf 4f by 0.22 eV.", "substrate": {"about": "Its own lines are of a hole in a supercell of 64 atoms of the bulk crystal, at the slab's calculated lattice. The scales' crystals have lattices of their own, so even a pure metal's line can differ a little from the one that sets its scale.", "binding_energy_eV": {"Ir 4f7/2": {"r²SCAN": 60.81, "RPBE": 60.81, "PBEsol": 60.81}}, "clean_face's_work_function_eV": {"r²SCAN": 5.56, "RPBE": 5.35, "PBEsol": 5.64}, "work_function_with_the_species_in_r²SCAN_eV": 5.01}, "lines": [{"line": "Al 2p3/2", "atom": "Al1", "which_is": "Al in CH3Al, bonded to C, and to 3 Ir of the surface", "atoms_like_it_with_itself": 1, "bond_lengths_ang": {"C": [1.94], "surface Ir": [2.47, 2.48, 2.52]}, "height_over_the_clean_face's_outermost_heavy_atom_ang": 1.9, "binding_energy_eV": {"r²SCAN": 72.34, "RPBE": 72.41, "PBEsol": 72.4}, "shifts": [{"from": "free AlHMe2's Al bonded to H and 2 C", "eV": {"r²SCAN": -1.9, "RPBE": -1.99, "PBEsol": -1.74}, "initial-state_part_in_r²SCAN_eV": 1.47, "final-state_part_in_r²SCAN_eV": -3.37}], "in_r²SCAN": {"bader_charge_without_and_with_the_hole_e": [2.11, 1.45], "species'_gain_of_bader_electrons_with_the_hole": 1.51, "correction_for_the_hole's_images_already_included_eV": -0.01}}, {"line": "C 1s", "atom": "C2", "which_is": "C in CH3, bonded to 3 H, and to Ir of the surface", "atoms_like_it_with_itself": 1, "bond_lengths_ang": {"H": [1.09, 1.09, 1.09], "surface Ir": [2.12]}, "height_over_the_clean_face's_outermost_heavy_atom_ang": 2.2, "binding_energy_eV": {"r²SCAN": 282.69, "RPBE": 282.8, "PBEsol": 282.83}, "shifts": [{"from": "free AlHMe2's C bonded to 3 H and Al", "eV": {"r²SCAN": -1.41, "RPBE": -1.49, "PBEsol": -1.28}, "initial-state_part_in_r²SCAN_eV": 1.69, "final-state_part_in_r²SCAN_eV": -3.1}], "in_r²SCAN": {"bader_charge_without_and_with_the_hole_e": [-0.15, -1.1], "species'_gain_of_bader_electrons_with_the_hole": 0.69, "correction_for_the_hole's_images_already_included_eV": -0.02}}, {"line": "C 1s", "atom": "C3", "which_is": "C in CH3Al, bonded to 3 H and Al", "atoms_like_it_with_itself": 1, "bond_lengths_ang": {"H": [1.09, 1.09, 1.09], "Al": [1.94]}, "height_over_the_clean_face's_outermost_heavy_atom_ang": 3.9, "binding_energy_eV": {"r²SCAN": 283.21, "RPBE": 283.34, "PBEsol": 283.34}, "shifts": [{"from": "free AlHMe2's C bonded to 3 H and Al", "eV": {"r²SCAN": -0.88, "RPBE": -0.95, "PBEsol": -0.77}, "initial-state_part_in_r²SCAN_eV": 1.09, "final-state_part_in_r²SCAN_eV": -1.97}], "in_r²SCAN": {"bader_charge_without_and_with_the_hole_e": [-0.76, -1.36], "species'_gain_of_bader_electrons_with_the_hole": 0.52, "correction_for_the_hole's_images_already_included_eV": -0.22}}, {"line": "Ir 4f7/2", "atom": "Ir4", "which_is": "surface Ir bonded to H and 9 Ir, and to Al of the species", "atoms_like_it_with_itself": 1, "bond_lengths_ang": {"H": [1.61], "Ir": "2.69 to 2.82", "species Al": [2.52]}, "height_over_the_clean_face's_outermost_heavy_atom_ang": 0.1, "binding_energy_eV": {"r²SCAN": 60.7, "RPBE": 60.68, "PBEsol": 60.65}, "shifts": [{"from": "the substrate's own line", "eV": {"r²SCAN": -0.11, "RPBE": -0.13, "PBEsol": -0.15}, "initial-state_part_in_r²SCAN_eV": -0.33, "final-state_part_in_r²SCAN_eV": 0.22}], "in_r²SCAN": {"bader_charge_without_and_with_the_hole_e": [-0.28, -0.41], "correction_for_the_hole's_images_already_included_eV": 0.0}}, {"line": "Ir 4f7/2", "atom": "Ir5", "which_is": "surface Ir bonded to 9 Ir, and to C of the species", "atoms_like_it_with_itself": 1, "bond_lengths_ang": {"Ir": "2.69 to 2.76", "species C": [2.12]}, "height_over_the_clean_face's_outermost_heavy_atom_ang": 0.1, "binding_energy_eV": {"r²SCAN": 60.5, "RPBE": 60.51, "PBEsol": 60.51}, "shifts": [{"from": "the substrate's own line", "eV": {"r²SCAN": -0.31, "RPBE": -0.3, "PBEsol": -0.3}, "initial-state_part_in_r²SCAN_eV": -0.41, "final-state_part_in_r²SCAN_eV": 0.1}], "in_r²SCAN": {"bader_charge_without_and_with_the_hole_e": [0.08, -0.1], "correction_for_the_hole's_images_already_included_eV": 0.0}}, {"line": "Ir 4f7/2", "atom": "Ir6", "which_is": "surface Ir bonded to 9 Ir, and to Al of the species", "atoms_like_it_with_itself": 2, "bond_lengths_ang": {"Ir": "2.65 to 2.82", "species Al": [2.48]}, "height_over_the_clean_face's_outermost_heavy_atom_ang": 0.0, "binding_energy_eV": {"r²SCAN": 60.28, "RPBE": 60.28, "PBEsol": 60.28}, "shifts": [{"from": "the substrate's own line", "eV": {"r²SCAN": -0.53, "RPBE": -0.53, "PBEsol": -0.52}, "initial-state_part_in_r²SCAN_eV": -0.61, "final-state_part_in_r²SCAN_eV": 0.08}], "in_r²SCAN": {"bader_charge_without_and_with_the_hole_e": [-0.49, -0.59], "correction_for_the_hole's_images_already_included_eV": 0.0}}], "agreement_of_the_functionals": {"shifts_whose_sign_they_agree_on": 6, "shifts_whose_sign_they_disagree_on": 0, "their_mean_span": "0.12 eV, or 14% of the shifts' mean size"}, "clean_face's_top_atoms'_binding_energies_in_r²SCAN_eV": ["Ir bonded to 9 Ir, 0.0 Å deep: 60.34", "Ir bonded to 12 Ir, 2.2 Å deep: 60.96"], "structure": {"about": "In Å, with z along the outward normal. The atoms with lines are numbered, and the rest of the species and the slab's nearest atoms follow.", "cell_ang": [[10.844, 0.0, 0.0], [-5.422, 9.391, 0.0], [0.0, 0.0, 21.0]], "atoms": ["Al1 0.00 0.00 0.00", "C2 3.05 1.68 0.27", "C3 -0.08 0.04 1.93", "Ir4 1.51 -0.87 -1.82", "Ir5 2.86 1.54 -1.83", "Ir6 0.10 1.57 -1.91", "H 3.94 2.24 0.55", "H 2.18 2.20 0.68", "H 3.12 0.68 0.69", "H 0.70 0.69 2.35", "H -1.05 0.41 2.27", "H 0.07 -0.96 2.35", "H 1.76 -1.05 -0.24", "Ir -1.30 -0.87 -1.91", "Ir -1.24 3.86 -1.96", "Ir 1.48 2.27 -4.10", "Ir -1.23 2.29 -4.13", "Ir 1.47 3.88 -1.95", "Ir 4.19 3.88 -1.96", "Ir 2.84 -3.21 -1.95", "Ir 0.12 -0.05 -4.09", "Ir 4.21 -0.85 -1.96", "Ir 5.56 1.51 -1.96", "Ir -2.61 1.52 -1.95", "Ir 4.17 2.29 -4.11", "Ir 0.11 -3.21 -1.95", "Ir 2.81 -0.04 -4.08", "Ir 1.47 -2.38 -4.11"]}, "run_times": ["the ground state of a slab in VASP, in PBEsol and then RPBE and then r²SCAN (74 atoms): 3,647 s on 16 vCPUs (AMD EPYC).", "a core hole of a slab in VASP, in PBEsol and then RPBE and then r²SCAN, 6 runs (74 atoms): 1,717 to 3,050 s each on 16 vCPUs (AMD EPYC, Intel Xeon)."]}